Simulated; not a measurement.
{"formula": "InS", "space_group": "R3m", "property": "orbital make-up of the electronic states", "method": {"name": "r²SCAN+rVV10, with Löwdin's projections of the states", "program": "our DFT code", "known_error": "In our tests on 61 crystals, our DFT code and VASP agreed within 0.05 eV on a centre and 1 point on a share nine times in ten, but another choice of orbitals often changes a share by 10 to 60% of itself, and typically moves a centre by 0.1 eV, or by 0.3 for an early metal's d and 0.7 for a metal's p."}, "notes": ["Our DFT code projects the states on free atoms' orbitals, made orthogonal by Löwdin's method, and our own script averages over energy, so counts and shares are approximate.", "A shell's centre is the mean energy of the middle 80% of its filled states, over all its element's atoms, and its marks are the means around their 10% and 90% points. Its count includes its share of the bonds, so a formally empty shell has one too.", "Energies are from the valence-band top, and states are counted down to −17 eV. A shell may have gaps between its marks, so its centre is a mean and needn't be a level. Weight in a distant band can pull a mark far out, and the centre too.", "The shares of the highest filled and the lowest empty state are means over any states that are degenerate with them. Those within 0.3 eV can differ, since a flatter band nearby can outweigh that state.", "The rest of the states lies in shells that aren't named, such as most elements' outer s, or in no orbital, as between the atoms.", "These states are calculated without spin–orbit coupling, which would split In 5p.", "The remaining notes are on the crystal's structure and ground state.", "The gap in r²SCAN+rVV10 is typically 20 to 30% too narrow, by our tests."], "structure": {"cell": {"a": 3.869, "c": 24.354}, "sites": [["In", "3a", 0, 0, 0], ["In", "3a", 0, 0, 0.1146], ["S", "3a", 0, 0, 0.2853], ["S", "3a", 0, 0, 0.4959]], "relaxed_in": "r²SCAN+rVV10", "starting_structure": "a calculated one from the Open Quantum Materials Database"}, "values": {"filled_shells": {"In 5s": {"electrons_per_atom": 1.1, "centre_eV": -5.7, "lower_mark_eV": -10.8, "upper_mark_eV": -2.1}, "In 5p": {"electrons_per_atom": 1.6, "centre_eV": null, "lower_mark_eV": null, "upper_mark_eV": -1.3}, "S 3p": {"electrons_per_atom": 4.6, "centre_eV": -2.94, "lower_mark_eV": -5.7, "upper_mark_eV": -1.3}}, "shares_within_0.3_eV_of_the_valence_band_top_percent": {"S 3p": 75, "In 5p": 15, "In 5s": 6, "the rest": 3}, "shares_within_0.3_eV_of_the_conduction_band_bottom_percent": {"In 5s": 43, "S 3p": 23, "In 5p": 12, "the rest": 22}, "shares_of_the_highest_filled_state_percent": {"S 3p": 77, "In 5p": 15, "In 5s": 4, "the rest": 3}, "shares_of_the_lowest_empty_state_percent": {"In 5s": 46, "S 3p": 17, "In 5p": 13, "the rest": 24}}, "ground_state": {"method": "r²SCAN+rVV10", "program": "our DFT code", "energy_above_hull_meV_per_atom": 14, "magnetic_order": "none"}, "repeats": [{"of": "the analysis of the shells", "report": ["Where the record gives no value, any figure that this repeat has for it isn't a value either.", "Our own script projected VASP's r²SCAN+rVV10 states of our DFT code's structure on free atoms' orbitals, made orthogonal by Löwdin's method, so counts and shares are approximate.", "Filled states per atom, of the shells that this analysis covers, with their centre, and in brackets their mean energies around the 10% and the 90% mark: In 5s, 1.0 electrons at −5.71 eV (−10.90 to −2.12); In 5p, 1.6 electrons at −4.69 eV (−12.96 to −1.28); S 3p, 4.6 electrons at −2.97 eV (−5.76 to −1.32).", "Energies are from the valence-band top, and states are counted down to −17 eV. A shell may have gaps between its marks, and a little weight in a distant band can pull either one far out."]}, {"of": "the analysis of the band edges", "report": ["Where the record gives no value, any figure that this repeat has for it isn't a value either.", "Our own script projected VASP's r²SCAN+rVV10 states of our DFT code's structure on free atoms' orbitals, made orthogonal by Löwdin's method, so counts and shares are approximate.", "States within 0.3 eV of the valence-band top: 74% S 3p, 16% In 5p, 6% In 5s and 4% in other orbitals. The highest filled state itself is 77% S 3p, 15% In 5p, 5% In 5s and 3% in other orbitals.", "States within 0.3 eV of the conduction-band bottom: 43% In 5s, 22% S 3p, 13% In 5p and 22% in other orbitals. The lowest empty state itself is 46% In 5s, 17% S 3p, 13% In 5p and 24% in other orbitals.", "The analysis covers only In 5s, In 5p and S 3p, so any other shell counts among the other orbitals, however large its part."]}], "notes_on_the_results": {"notes": ["Part of In 5p lies far down, among the s bands, which pull its lower mark down to −12.9 eV, and can pull its centre too, which comes out at −4.62 eV, so neither is given as a value.", "The remaining notes are on the crystal's structure and ground state.", "The crystal lies 14 meV per atom above another structure of this formula, a measured one (COD 1540925) in space group Pnnm."]}, "run_times": {"this_property": ["Our DFT code, r²SCAN+rVV10 single point with density of states (4 atoms, 8×8×8 k-mesh, 17×17×17 k-mesh for the density of states): 16 s on 16 vCPUs (AMD EPYC)."]}}